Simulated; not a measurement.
{"formula": "In3SbS2", "space_group": "Pmn2_1", "property": "plasma frequency and Fermi velocity", "method": {"name": "r²SCAN+rVV10", "program": "The DFT code and BoltzTraP2 26.3.1", "known_error": "In our tests on 28 metals, its plasma frequencies missed the measured ones by 13% in the median and were mostly too high, most of all in the magnets Fe and FeSn, at 1.7 and 2.6 times the measured."}, "notes": ["BoltzTraP2 interpolated the bands from 144 irreducible k-points. The sums over the Fermi surface are at 300 K, without spin–orbit coupling. The plasma frequency is Drude's, unscreened. All electrons are taken to have one mean free path λ, which isn't calculated. Correlations that make electrons heavier are left out."], "structure": {"cell": {"a": 4.13, "b": 17.005, "c": 4.192}, "sites": [["In", "2a", 0, 0.0777, 0], ["In", "2a", 0, 0.4223, 0.0525], ["In", "2a", 0, 0.7422, 0.0868], ["Sb", "2a", 0, 0.2458, 0.091], ["S", "2a", 0, 0.5788, 0.0844], ["S", "2a", 0, 0.9282, 0.0879]], "relaxed_in": "r²SCAN+rVV10", "starting_structure": "a calculated one from the Alexandria database"}, "values": {"plasma_frequency_eV": 4.63, "rms_fermi_velocity_1e5_m_per_s": 8.15, "resistivity_times_mean_free_path_1e-16_ohm_m2": 20.1, "lowest_plasma_frequency_eV": 3.17, "highest_plasma_frequency_eV": 5.31, "resistivity_times_mean_free_path_along_best_axis_1e-16_ohm_m2": 15.3, "resistivity_times_mean_free_path_along_worst_axis_1e-16_ohm_m2": 44.3}, "ground_state": {"method": "r²SCAN+rVV10", "program": "dft", "energy_above_hull_meV_per_atom": 101, "magnetic_order": "none"}, "notes_on_the_results": {"notes": ["The plasma frequency is 5.31 eV along a, 5.11 along c and 3.17 along b, with a root mean square of 4.63.", "The resistivity times λ is 15.3 × 10⁻¹⁶ Ω m² along a, 16.3 along c and 44.3 along b, with a harmonic mean of 20.1."]}, "run_times": {"this_property": ["r²SCAN+rVV10 single point with band energies, 3 runs (12 atoms, 160 k-points): from 15 s (bands at 66 k-points) to 39 s (bands at 320 k-points) on 16 vCPUs (AMD EPYC), summing to 75 s.", "BoltzTraP2, band interpolation and Boltzmann transport, 2 runs (12 atoms): 9 s (8 bands, 66 irreducible k-points) and 9 s (7 bands, 144 irreducible k-points) on 4 vCPUs (Intel Xeon).", "Together these used 21 vCPU-minutes."]}}